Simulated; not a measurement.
{"title": "Infrared bands before and after a step. BH₃(g) → BH₂* + H*, at two bonded surface atoms (bare Ge and bare Ge) on otherwise H-covered Ge(110)", "sort": "dissociative adsorption", "process": "epitaxy on Ge from the vapour, or its doping, pretreatment or contamination", "equation": "BH₃(g) → BH₂* + H*", "surface": "H-covered Ge(110): unreconstructed. Each dangling bond bears H, except at the reacting site. The site is two bonded surface atoms (Ge and Ge), which are bare. What it costs to uncover a site isn't counted. In the equation, * marks a group on the surface.", "molecules": ["borane"], "series": [{"series": "dissociative adsorption, as the crystal changes (reaction: BH₃(g) → BH₂* + H*; face: (110); cover of the other sites: H; site: two bonded surface atoms)", "what_changes": "the crystal", "here": "Ge, at two bonded surface atoms (bare Ge and bare Ge)"}, {"series": "dissociative adsorption, as the reaction changes (crystal: Ge; face: (110); cover of the other sites: H; at two bonded surface atoms (bare Ge and bare Ge))", "what_changes": "the reaction", "here": "BH₃(g) → BH₂* + H*"}, {"series": "dissociative adsorption, as the face changes (reaction: BH₃(g) → BH₂* + H*; crystal: Ge; cover of the other sites: H)", "what_changes": "the face", "here": "(110), at two bonded surface atoms (bare Ge and bare Ge)"}], "method": {"structures": "The slab has 5 atomic layers, and was built at the bulk's r²SCAN+rVV10 lattice constants. Its lowest layer is held, as is the underside's ending of H. The top's reconstruction and cover were chosen, and weren't tested against others. A learned potential (or in a few steps a rule) proposed the step's product, and r²SCAN+rVV10 in our DFT code relaxed it and the surface before the step. Lower forms may exist. The periodic cell is 12.00 by 11.31 Å at 90°, with about 10 Å of vacuum along z. For this record each method relaxed all but the 24 held atoms again, in that same cell, by our quasi-Newton optimiser on VASP's forces, to 0.015 eV/Å unless a doubt says otherwise.", "dft": "Plane-wave PAW DFT in VASP 6.6.1, with a cutoff of 520 eV, a 2×2 mesh of k-points shifted from Γ by 0.5 and 0.5 of a step, Gaussian smearing of 0.02 eV, a dipole correction, and no spin unless a note says so. The slab's Ge has no semicore shells, but for some or all of the atoms that move. A value is r²SCAN+rVV10's unless it names another method.", "vibrations": "Each method's force constants are from central differences of its forces, at ±0.03 Å, or ±0.015 Å for an H on C, N, O, F or another H. Only the atoms whose positions are listed move: the added and the reacting groups, some other groups whose bond to H the step stretches, shortens or turns, and some of the atoms that hold them. The others are held in place, and atoms that a translation of the slab relates share their constants.", "bands": "A band gathers nearby modes with one assignment, and gives their summed intensity and their mean wavenumber, weighted by the intensities of r²SCAN+rVV10's modes. Another method's modes, and those with every moving H replaced by D, are matched by overlap, and left out where that is poor. Modes under 300 cm⁻¹ aren't given, nor the slab's own, nor most that are dark because like groups move out of phase. A band's coupling is the kinetic energy that the held neighbours would have as free masses, as a share of its own. It's stated from 4%, where the band is less sure, and the band is left out from 8%, or from 30% for a ligand's own motion. Some that are given still lie among the slab's own phonons, and would mix with them.", "assignments": "Our code makes the assignments, by each bond's share of the potential energy and the bends' kinetic energies. Shares are rough for bends, and for bonds in a ring or a bridge, so a name with a share under half is unsure too. “On” lists a group's bonded neighbours, and a dash says nothing of a bond's order. Symmetric and antisymmetric compare a bridge's bonds to like atoms, and otherwise the like bonds of the atom that is named first. A force constant is the Cartesian one between the bond's two atoms, along the bond, and not a valence one.", "intensities": "An intensity is the usual double-harmonic one, per mole of cells, for only the named directions of the field. The normal one is from the slope of the whole cell's dipole, so it includes the slab's screening, and is that for a field in the vacuum. That slope is found from the forces in fields of ±0.1 V/Å. No in-plane one is given for a structure with spin, a gap under 0.5 eV or Born charges that failed our checks, where a band that looks weak may be strong for a field along the surface.", "anharmonicity": "“With anharmonicity” is an estimate for stretches of H, which takes each bond as a Morse oscillator whose exponent is from DFT's forces at ±0.06 Å, with one exponent for all of a carbon's H. It's rough for hydrogen-bonded groups."}, "known_errors": ["Against 31 measured bands of groups on semiconductors, r²SCAN+rVV10's wavenumbers (with anharmonicity for stretches of H, and otherwise harmonic) are a median 0.6% off, or 12 cm⁻¹, with 12 too high. 30 are within 6%, and the worst is 7% off. Of 23 differences of 20 cm⁻¹ or more between like bands, 23 have the right sign, and their median error is 30%. That passed our marks, which were a median of 2.5%, nine in ten within 6%, four signs in five, and differences to 50%.", "Intensities weren't checked on surfaces. In 21 measured bands of 8 small gases, r²SCAN+rVV10's are a median 18% off, and lie between 0.7 and 1.6 times the measured ones, which are themselves unsure by 10 to 20%.", "On 10 structures, letting one more shell of atoms move moved the bands above 1200 cm⁻¹ by a median of under 0.1% (at most 0.9%), and moved or split the lower ones by a median 0.7% (at most 7.4%). The former's intensities of over 10 km/mol changed by a median of under 1% (at most 87%).", "On 10 structures, a cutoff of 800 eV with finer grids (or on a metal a finer k-mesh and semicore shells) moved the bands above 1200 cm⁻¹ by a median 0.4% (at most 0.9%), and moved or split the lower ones by a median 0.2% (at most 2.1%). The former's intensities of over 10 km/mol changed by a median 3% (at most 25%).", "Wavenumbers are unscaled, and are for this one structure at rest, with its periodic images moving in phase. Overtones, Fermi resonances, line widths, temperature, other conformers and sites, and coupling to groups that are held are all left out."], "before_the_step": {"moving_atoms": "Ge₂H₂", "modes_given": "6 of 12", "bands": [{"assignment": "Ge–H stretch of GeH on three Ge", "at": "Ge2 Ge5", "modes": 2, "harmonic_per_cm": {"r²SCAN+rVV10": 2034, "rev-vdW-DF2": 1938, "PBEsol": 1973}, "range_per_cm": [2019, 2043], "with_anharmonicity_per_cm": 1953, "harmonic_with_D_per_cm": 1448, "bond_Å": {"r²SCAN+rVV10": 1.547, "rev-vdW-DF2": 1.563, "PBEsol": 1.555}, "force_constant_eV_per_Å2": 14.5}, {"assignment": "bend of GeH on three Ge", "at": "Ge2 Ge5", "modes": 4, "harmonic_per_cm": {"r²SCAN+rVV10": 578, "rev-vdW-DF2": 545, "PBEsol": 545}, "range_per_cm": [565, 581], "harmonic_with_D_per_cm": 413}], "agreement": "rev-vdW-DF2's wavenumbers lie a mean 5.2% below r²SCAN+rVV10's. PBEsol's wavenumbers lie a mean 4.4% below r²SCAN+rVV10's.", "positions_Å": "Ge2 4.00 -0.01 13.96; Ge5 5.95 4.33 13.97; H74 4.00 0.91 15.21; H76 6.06 3.37 15.19"}, "after_the_step": {"moving_atoms": "BGe₄H₅", "modes_given": "15 of 30", "bands": [{"assignment": "antisymmetric B–H stretch of BH₂ on Ge", "at": "B83", "modes": 1, "harmonic_per_cm": {"r²SCAN+rVV10": 2677, "rev-vdW-DF2": 2622}, "with_anharmonicity_per_cm": 2577, "harmonic_with_D_per_cm": 2003, "normal_intensity_km_per_mol": {"r²SCAN+rVV10": 3.3, "rev-vdW-DF2": 3.1}, "bond_Å": {"r²SCAN+rVV10": 1.191, "rev-vdW-DF2": 1.198}, "force_constant_eV_per_Å2": 22.5}, {"assignment": "symmetric B–H stretch of BH₂ on Ge", "at": "B83", "modes": 1, "harmonic_per_cm": {"r²SCAN+rVV10": 2572, "rev-vdW-DF2": 2515}, "with_anharmonicity_per_cm": 2472, "harmonic_with_D_per_cm": 1859, "normal_intensity_km_per_mol": {"r²SCAN+rVV10": 31, "rev-vdW-DF2": 25}, "bond_Å": {"r²SCAN+rVV10": 1.192, "rev-vdW-DF2": 1.199}, "force_constant_eV_per_Å2": 22.5}, {"assignment": "Ge–H stretch of GeH on three Ge", "at": "Ge2 Ge5 Ge8", "modes": 3, "harmonic_per_cm": {"r²SCAN+rVV10": 2061, "rev-vdW-DF2": 1973}, "range_per_cm": [2044, 2076], "with_anharmonicity_per_cm": 1980, "harmonic_with_D_per_cm": 1467, "bond_Å": {"r²SCAN+rVV10": 1.542, "rev-vdW-DF2": 1.556}, "force_constant_eV_per_Å2": 14.9}, {"assignment": "scissor of BH₂ on Ge", "at": "B83", "modes": 1, "harmonic_per_cm": {"r²SCAN+rVV10": 1117, "rev-vdW-DF2": 1076}, "harmonic_with_D_per_cm": 850}, {"assignment": "wag of BH₂ on Ge", "at": "B83", "modes": 1, "harmonic_per_cm": {"r²SCAN+rVV10": 861, "rev-vdW-DF2": 813}, "harmonic_with_D_per_cm": 677, "normal_intensity_km_per_mol": {"r²SCAN+rVV10": 1.8, "rev-vdW-DF2": 2.5}}, {"assignment": "rock of BH₂ on Ge", "at": "B83", "modes": 1, "harmonic_per_cm": {"r²SCAN+rVV10": 623, "rev-vdW-DF2": 600}, "harmonic_with_D_per_cm": 480, "normal_intensity_km_per_mol": {"r²SCAN+rVV10": 0.0, "rev-vdW-DF2": 0.0}}, {"assignment": "bend of GeH on three Ge", "at": "Ge2 Ge5 Ge8", "mixed_with": "Ge–B stretch of BH₂ on Ge (14%)", "modes": 7, "harmonic_per_cm": {"r²SCAN+rVV10": 571, "rev-vdW-DF2": 545}, "range_per_cm": [560, 589], "harmonic_with_D_per_cm": 425}], "agreement": "rev-vdW-DF2's wavenumbers lie a mean 3.7% below r²SCAN+rVV10's, and it agrees on the order of 2 of 2 pairs of bands 20 to 200 cm⁻¹ apart.", "positions_Å": "Ge2 4.02 -0.04 13.97; Ge4 1.94 4.22 13.99; Ge5 6.01 4.27 13.97; Ge8 3.99 5.64 13.97; H74 4.04 0.83 15.24; H76 6.03 3.36 15.22; B83 2.60 3.71 15.82; H84 4.01 6.57 15.20; H85 2.24 4.40 16.73; H86 3.45 2.89 15.96"}, "difference_spectrum": {"about": "r²SCAN+rVV10's harmonic spectrum of the moving groups alone, after the step less before, for a field along the normal, with Gaussian lines 20 cm⁻¹ wide at half height. These are its largest peaks above 950 cm⁻¹ that come from the bands given, each as the km/mol of one line of the same height. A band that only shifts makes a loss beside a gain, though one of the two can be too low or too weak to be listed. Gases aren't included. Nor are any groups that were held, whose intensities can change by as much or more, as an adsorbate screens or turns them.", "peaks": [{"per_cm": 2677, "gain": 3.3, "mostly": "antisymmetric B–H stretch of BH₂ on Ge"}, {"per_cm": 2572, "gain": 31, "mostly": "symmetric B–H stretch of BH₂ on Ge"}, {"per_cm": 2074, "mostly": "Ge–H stretch of GeH on three Ge"}, {"per_cm": 2038, "mostly": "Ge–H stretch of GeH on three Ge"}, {"per_cm": 2020, "mostly": "Ge–H stretch of GeH on three Ge"}, {"per_cm": 1117, "mostly": "scissor of BH₂ on Ge"}]}, "notes": ["PBEsol gives no values after the step. It relaxed to another structure than r²SCAN+rVV10's, in which Ge8–B83 formed."], "run_times": ["r²SCAN+rVV10 relaxation in VASP, after a rough warm-up in PBEsol, 2 runs (82 to 86 atoms): 1,194 to 2,208 s each on 32 vCPUs (AMD EPYC).", "r²SCAN+rVV10 force constants and dipole derivatives by finite differences in VASP, after a rough warm-up in PBEsol, 4 runs (82 to 86 atoms): 4,976 to 6,861 s each on 32 vCPUs (AMD EPYC).", "r²SCAN+rVV10 forces in two fields along the normal in VASP, after a rough warm-up in PBEsol, 2 runs (82 to 86 atoms): 659 to 1,013 s each on 32 vCPUs (AMD EPYC, Intel Xeon).", "rev-vdW-DF2 relaxation in VASP, after a rough warm-up in PBEsol, 2 runs (82 to 86 atoms): 1,188 to 1,461 s each on 16 vCPUs (AMD EPYC).", "rev-vdW-DF2 force constants and dipole derivatives by finite differences in VASP, after a rough warm-up in PBEsol, 3 runs (82 to 86 atoms): 4,681 to 11,185 s each on 16 vCPUs (AMD EPYC).", "rev-vdW-DF2 forces in two fields along the normal in VASP, after a rough warm-up in PBEsol, 2 runs (82 to 86 atoms): 695 to 788 s each on 16 vCPUs (AMD EPYC, Intel Xeon).", "PBEsol relaxation in VASP, after a rough warm-up in PBEsol, 2 runs (82 to 86 atoms): 530 to 1,401 s each on 16 vCPUs (AMD EPYC).", "PBEsol force constants and dipole derivatives by finite differences in VASP, after a rough warm-up in PBEsol, 3 runs (82 to 86 atoms): 2,932 to 7,673 s each on 16 vCPUs (AMD EPYC).", "PBEsol Born charges by perturbation theory in VASP, after a rough warm-up in PBEsol, 2 runs (82 to 86 atoms): 1,449 to 1,876 s each on 16 vCPUs (AMD EPYC, Intel Xeon).", "PBEsol forces in two fields along the normal in VASP, after a rough warm-up in PBEsol, 2 runs (82 to 86 atoms): 447 to 606 s each on 16 vCPUs (AMD EPYC)."]}